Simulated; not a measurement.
{"formula": "Ba(BrO3)2", "space_group": "Fdd2", "property": "orbital make-up of the electronic states", "method": {"name": "r²SCAN, with Löwdin's projections of the states", "program": "our DFT code", "known_error": "In our tests on 61 crystals, our DFT code and VASP agreed within 0.05 eV on a centre and 1 point on a share nine times in ten, but another choice of orbitals often changes a share by 10 to 60% of itself, and typically moves a centre by 0.1 eV, or by 0.3 for an early metal's d and 0.7 for a metal's p."}, "notes": ["Our DFT code projects the states on free atoms' orbitals, made orthogonal by Löwdin's method, and our own script averages over energy, so counts and shares are approximate.", "A shell's centre is the mean energy of the middle 80% of its filled states, over all its element's atoms, and its marks are the means around their 10% and 90% points. Its count includes its share of the bonds, so a formally empty shell has one too.", "What a shell has below the lowest energy that is counted, as in the 2s bands of N, O and F, is left out, so its count can be short.", "Energies are from the valence-band top, and states are counted down to −12 eV, or −17 for Ba 5p. A shell may have gaps between its marks, so its centre is a mean and needn't be a level. Weight in a distant band can pull a mark far out, and the centre too.", "The shares of the highest filled and the lowest empty state are means over any states that are degenerate with them. Those within 0.3 eV can differ, since a flatter band nearby can outweigh that state.", "The rest of the states lies in shells that aren't named, such as most elements' outer s, or in no orbital, as between the atoms. Most metals' empty p shells aren't projected on, so their neighbours' counts and shares take in part of that weight.", "The empty d shell of Ba is projected on for the shares, and not for the counts.", "The d shell of Ba is wide enough to take in part of the neighbours' states, so its weight in the filled states can be too high.", "These states are calculated without spin–orbit coupling, which would split Ba 5p and Br 4p.", "The remaining notes are on the crystal's structure and ground state.", "A real form can lie above another if it is made at high pressure or temperature. DFT can also misrank two forms, as r²SCAN puts rutile above anatase, and hcp Co above bcc.", "The gap in r²SCAN is typically 20 to 30% too narrow, by our tests."], "values": {"filled_shells": {"Ba 5p": {"electrons_per_atom": 6.0, "centre_eV": -9.67, "lower_mark_eV": -10.0, "upper_mark_eV": -8.5}, "Br 4p": {"electrons_per_atom": 2.5, "centre_eV": -5.56, "lower_mark_eV": -7.5, "upper_mark_eV": -3.3}, "O 2p": {"electrons_per_atom": 4.8, "centre_eV": -1.82, "lower_mark_eV": -5.7, "upper_mark_eV": -0.2}}, "shares_within_0.3_eV_of_the_valence_band_top_percent": {"O 2p": 90, "Br 4p": 4, "Ba 5d": 1, "the rest": 6}, "shares_within_0.3_eV_of_the_conduction_band_bottom_percent": {"Br 4p": 45, "O 2p": 33, "Ba 5d": 5, "the rest": 17}, "shares_of_the_highest_filled_state_percent": {"O 2p": 86, "Br 4p": 7, "the rest": 8}, "shares_of_the_lowest_empty_state_percent": {"Br 4p": 49, "O 2p": 33, "Ba 5d": 2, "the rest": 15}}, "structure": {"cell": {"a": 12.192, "b": 13.639, "c": 7.847}, "sites": [["Ba", "8a", 0, 0, 0], ["Br", "16b", 0.0549, 0.2298, 0.6935], ["O", "16b", 0.023, 0.3672, 0.235], ["O", "16b", 0.0386, 0.1916, 0.1206], ["O", "16b", 0.1241, 0.4476, 0.7738]], "relaxed_in": "r²SCAN", "starting_structure": "a calculated one from the Materials Project"}, "ground_state": {"method": "r²SCAN", "program": "our DFT code", "energy_above_hull_meV_per_atom": 131, "magnetic_order": "none"}, "notes_on_the_results": {"notes": ["The highest energy at which Ba 5p holds most of the states is −9.37 eV, and the next band begins 3.20 eV above that.", "The remaining notes are on the crystal's structure and ground state.", "Another structure of this formula, a measured one (COD 7222997) in space group C2/c, lies 12 meV per atom below the crystal."]}, "run_times": {"this_property": ["Our DFT code, r²SCAN single point with density of states, 2 runs (18 atoms, 5×5×5 k-mesh, 10×10×10 k-mesh for the density of states): 62 to 67 s each on 16 vCPUs (AMD EPYC).", "Of these, the runs added for the analysis of the shells (methods run: r²SCAN) used 18 vCPU-minutes.", "Of these, the runs added for the analysis of the band edges (methods run: r²SCAN) used 17 vCPU-minutes.", "A calculation may also rest on runs that weren't added for it."]}}